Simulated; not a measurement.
{"formula": "Ti2Ir2Cu2GaAl", "space_group": "P-4m2", "property": "relaxed structure and formation energy", "method": {"name": "r²SCAN", "program": "dft", "known_error": "On alloys and other crystals with few anions or none in our tests, it missed measured formation enthalpies by 0.05 eV per atom and volumes by 1.5% on average. Its competing phases and elements may have used any of our builds. Put on one zero, their energies agreed within 0.13 meV per atom in nine of ten, but about one magnetic run in fifty ended in another state."}, "notes": ["A learned potential took the relaxation's first steps, and DFT finished it. No distortion of lower symmetry was looked for, except any that an order of spins or orbitals brings, so the crystal may be unstable against one.", "The values with spin–orbit coupling rest on a further run, with no atom moved. All the others leave it out.", "The hull is built from a list of measured and predicted phases of these elements, in the same method. Most of those were relaxed by a learned potential and then loosely by DFT, which in a few left the potential's cell as it was.", "In our tests the cohesive energies of 22 transition metals missed by 0.4 eV per atom on average, and a compound carries its elements' errors in proportion.", "The states at the Fermi level are averaged over about 0.1 eV.", "A label such as Ti1 counts that element's sites, in the structure's order.", "Our list of phases has no other structure of this formula, so none was compared."], "values": {"formation_energy_eV_per_atom": -0.641, "energy_above_hull_meV_per_atom": 47, "cohesive_energy_eV_per_atom": 5.37, "band_gap_eV": 0.0, "states_at_fermi_level_per_eV_per_atom": 0.82, "unenhanced_sommerfeld_coefficient_mJ_per_K2_per_mol_of_atoms": 1.94, "density_g_per_cm3": 10.49, "volume_Å3_per_atom": 13.94, "magnetic_order": "none", "formation_energy_with_spin_orbit_eV_per_atom": -0.635, "band_gap_with_spin_orbit_eV": 0.0, "states_at_fermi_level_with_spin_orbit_per_eV_per_atom": 0.83, "dimensions_of_bonding": 3, "is_polar": false, "nearest_neighbours_Å": {"Ir–Al": 2.61, "Ti–Ir": 2.61, "Ti–Cu": 2.62, "Cu–Ga": 2.63}, "neighbours": {"Ti1": "4 Cu at 2.63 Å, 4 Ir at 2.64 Å, 4 Ga at 3.03 Å and 2 Al at 3.05 Å", "Ti2": "4 Ir at 2.61 Å, 4 Cu at 2.62 Å, 4 Al at 3.03 Å and 2 Ga at 3.05 Å", "Ir": "4 Ti (2 at 2.61 and 2 at 2.64 Å), 2 Al at 2.61 Å, 2 Ga at 2.64 Å and 6 Cu (1 at 3.01, 4 at 3.03 and 1 at 3.08 Å)", "Cu": "4 Ti (2 at 2.62 and 2 at 2.63 Å), 2 Al at 2.62 Å, 2 Ga at 2.63 Å and 6 Ir (1 at 3.01, 4 at 3.03 and 1 at 3.08 Å)", "Ga": "4 Cu at 2.63 Å, 4 Ir at 2.64 Å and 6 Ti (4 at 3.03 and 2 at 3.05 Å)", "Al": "4 Ir at 2.61 Å, 4 Cu at 2.62 Å and 6 Ti (4 at 3.03 and 2 at 3.05 Å)"}, "lowest_mixture_of_other_formulas": [{"formula": "TiIrGa", "space_group": "P-62m", "share_of_atoms": 0.375, "formation_energy_eV_per_atom": -0.865, "structure_is_from": "Alexandria"}, {"formula": "Ti13Ir8Al9", "space_group": "R3m", "share_of_atoms": 0.208, "formation_energy_eV_per_atom": -0.921, "structure_is_by_analogy": true}, {"formula": "Cu5Al", "space_group": "P-62m", "share_of_atoms": 0.167, "formation_energy_eV_per_atom": -0.137, "structure_is_from": "Alexandria"}, {"formula": "Ir2TiAl", "space_group": "I4/mmm", "share_of_atoms": 0.139, "formation_energy_eV_per_atom": -1.078, "structure_is_from": "OQMD"}, {"formula": "Cu", "share_of_atoms": 0.111}], "energy_above_that_mixture_meV_per_atom": 47}, "structure": {"cell": {"a": 4.278, "c": 6.091}, "sites": [["Ti", "1a", 0, 0, 0], ["Ti", "1c", 0.5, 0.5, 0.5], ["Ir", "2g", 0, 0.5, 0.2546], ["Cu", "2g", 0, 0.5, 0.749], ["Ga", "1b", 0.5, 0.5, 0], ["Al", "1d", 0, 0, 0.5]], "relaxed_in": "r²SCAN", "before_relaxation": {"source": "a calculated one from the Open Quantum Materials Database", "space_group": "P-4m2", "cell": {"a": 4.315, "c": 6.105}, "sites": [["Ti", "1a", 0, 0, 0], ["Ti", "1c", 0.5, 0.5, 0.5], ["Ir", "2g", 0, 0.5, 0.2554], ["Cu", "2g", 0, 0.5, 0.7492], ["Ga", "1b", 0.5, 0.5, 0], ["Al", "1d", 0, 0, 0.5]]}}, "notes_on_the_results": {"notes": ["The formation energy is relative to ω-Ti (lower in r²SCAN than its usual form), fcc Ir, fcc Cu, α-Ga and fcc Al.", "No lower state came from starting with parallel or opposed spins. The first, coarse run had moments, which died in the relaxation."]}, "run_times": {"relaxation_and_ground_state": ["The learned potential PET-MAD, first guess at the structure, which DFT may not use (8 atoms): 11 s on 4 vCPUs (AMD EPYC).", "r²SCAN single point, 10 runs: from 8 s (8 atoms, 256 k-points, light settings) to 53 s (16 atoms, 128 k-points, spin-polarised, light settings) on 4 vCPUs (AMD EPYC), summing to 4.0 min.", "r²SCAN single point (16 atoms, 128 k-points, spin-polarised, light settings): 20 s on 16 vCPUs (AMD EPYC).", "r²SCAN relaxation, 2 runs (8 atoms, 360 k-points, spin-polarised, 4 steps): 15 to 16 s each on 16 vCPUs (AMD EPYC).", "r²SCAN single point with band energies (8 atoms, 392 k-points, bands at 193 k-points): 24 s on 4 vCPUs (AMD EPYC).", "r²SCAN single point with density of states (8 atoms, 245 k-points, 1,960-point k-mesh for the density of states): 17 s on 4 vCPUs (AMD EPYC).", "r²SCAN+SOC single point with density of states (8 atoms, 245 k-points, 1,960-point k-mesh for the density of states): 27 s on 16 vCPUs (AMD EPYC).", "Together these used 40 vCPU-minutes."]}}